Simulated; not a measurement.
{"formula": "Tl2ZrSe3", "space_group": "P2_1/m", "property": "spin–orbit splittings at the band edges", "method": {"name": "r²SCAN with spin–orbit coupling", "program": "dft", "known_error": "In our tests on 11 semiconductors with no atom heavier than tellurium, r²SCAN's split-off energies were typically 5% under the measured ones (in Carrier and Wei, arXiv:cond-mat/0403409), while its gaps are usually too narrow, and its spin splittings have had only one test against measurement (Sakano et al., arXiv:1205.3005)."}, "notes": ["The bands, and so the gap, were made self-consistent with spin–orbit coupling, with no atom moved.", "The crystal has an inversion, which with time reversal keeps every level twofold, so no band's spins are split.", "Coordinates of k are in the reciprocal axes of the conventional cell.", "The remaining notes are on the crystal's structure and ground state.", "Without spin–orbit coupling, a narrow gap in r²SCAN+rVV10 of a compound of Sb, Te, Hg or Tl can be too wide as well as too narrow."], "values": {"r²SCAN_gap_without_the_coupling_eV": 0.58, "r²SCAN_gap_with_the_coupling_eV": 0.54, "valence_top_at": "zone-boundary point k = (0.5, 0, −0.5)", "conduction_bottom_at": "near k = (0.25, 0, 0.29)", "valence_spin_splitting_meV": 0, "valence_spin_splitting_coefficient_α_eV_Å": 0, "conduction_spin_splitting_meV": 0, "conduction_spin_splitting_coefficient_α_eV_Å": 0}, "structure": {"cell": {"a": 8.101, "b": 3.915, "c": 10.643, "beta": 96.83}, "sites": [["Tl", "2e", 0.0659, 0.25, 0.1581], ["Tl", "2e", 0.7487, 0.25, 0.5036], ["Zr", "2e", 0.4085, 0.25, 0.8335], ["Se", "2e", 0.1279, 0.25, 0.6887], ["Se", "2e", 0.4504, 0.25, 0.2912], ["Se", "2e", 0.6946, 0.25, 0.0134]], "relaxed_in": "r²SCAN+rVV10", "starting_structure": "a calculated one from the Materials Cloud three-dimensional crystals database, as copied in the data set Massive Atomic Diversity"}, "ground_state": {"method": "r²SCAN+rVV10", "program": "dft", "energy_above_hull_meV_per_atom": 0, "magnetic_order": "none"}, "notes_on_the_results": {"notes": ["Without the coupling, neither edge is a threefold level that lies clear of the other bands, so no split-off energy is given."]}, "run_times": {"this_property": ["r²SCAN single point, 2 runs (12 atoms): 11 s (30 k-points) and 20 s (120 k-points) on 4 vCPUs (AMD EPYC).", "r²SCAN single point with band energies (12 atoms, 72 k-points, bands at 137 k-points): 14 s on 16 vCPUs (AMD EPYC).", "r²SCAN single point with band energies, 2 runs (12 atoms, 72 k-points): 21 s (bands at 11 k-points) and 25 s (bands at 28 k-points) on 4 vCPUs (AMD EPYC).", "r²SCAN+SOC single point with band energies (12 atoms, 48 k-points, with a search for the band edges over many further k-points): 17 s on 16 vCPUs (AMD EPYC).", "Together these used 13 vCPU-minutes."]}}